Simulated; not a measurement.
{"formula": "CoPd3Te8", "space_group": "C2/m", "property": "relaxed structure and formation energy", "method": {"name": "r²SCAN+rVV10", "program": "dft", "known_error": "On layered crystals in our tests, it missed measured formation enthalpies by 0.08 eV per atom and volumes by 1.9% on average. Its competing phases and elements may have used any of our builds. Put on one zero, their energies agreed within 0.13 meV per atom in nine of ten, but about one magnetic run in fifty ended in another state."}, "notes": ["A learned potential took the relaxation's first steps, and DFT finished it. No distortion of lower symmetry was looked for, except any that an order of spins or orbitals brings, so the crystal may be unstable against one.", "The values with spin–orbit coupling rest on a further run, with no atom moved. All the others leave it out.", "The hull is built from a list of measured and predicted phases of these elements, in the same method. Most of those were relaxed by a learned potential and then loosely by DFT, which in a few left the potential's cell as it was.", "In our tests the cohesive energies of 22 transition metals missed by 0.4 eV per atom on average, and a compound carries its elements' errors in proportion.", "The states at the Fermi level are averaged over about 0.1 eV.", "A label such as Pd1 counts that element's sites, in the structure's order.", "Our list of phases has no other structure of this formula, so none was compared."], "structure": {"cell": {"a": 10.43, "b": 7.985, "c": 8.638, "beta": 126.73}, "sites": [["Co", "2a", 0, 0, 0], ["Pd", "2b", 0, 0.5, 0], ["Pd", "4f", 0.25, 0.25, 0.5], ["Te", "4i", 0.035, 0, 0.3196], ["Te", "4i", 0.4645, 0, 0.6656], ["Te", "8j", 0.2058, 0.2377, 0.1546]], "relaxed_in": "r²SCAN+rVV10", "before_relaxation": {"source": "a guess, made by putting other elements into another crystal's structure, and relaxing or resizing it with learned potentials", "space_group": "C2/m", "cell": {"a": 10.506, "b": 8.036, "c": 8.716, "beta": 126.98}, "sites": [["Co", "2a", 0, 0, 0], ["Pd", "2b", 0, 0.5, 0], ["Pd", "4f", 0.25, 0.25, 0.5], ["Te", "4i", 0.0363, 0, 0.3178], ["Te", "4i", 0.4627, 0, 0.6669], ["Te", "8j", 0.2049, 0.2362, 0.1526]]}}, "values": {"formation_energy_eV_per_atom": -0.307, "energy_above_hull_meV_per_atom": 5, "cohesive_energy_eV_per_atom": 3.5, "band_gap_eV": 0.0, "states_at_fermi_level_per_eV_per_atom": 0.35, "unenhanced_sommerfeld_coefficient_mJ_per_K2_per_mol_of_atoms": 0.83, "density_g_per_cm3": 8.06, "volume_Å3_per_atom": 24.02, "magnetic_order": "none", "formation_energy_with_spin_orbit_eV_per_atom": -0.303, "band_gap_with_spin_orbit_eV": 0.0, "states_at_fermi_level_with_spin_orbit_per_eV_per_atom": 0.36, "dimensions_of_bonding": 2, "is_polar": false, "nearest_neighbours_Å": {"Co–Te": 2.56, "Pd–Te": 2.68}, "neighbours": {"Co": "6 Te at 2.56 Å [CoTe₆ octahedron, angles 84 to 96°]", "Pd1": "6 Te (2 at 2.68 and 4 at 2.71 Å) [PdTe₆ octahedron, angles 79 to 101°]", "Pd2": "6 Te (4 at 2.69 and 2 at 2.74 Å) [PdTe₆ octahedron, angles 79 to 101°]", "Te1": "1 Co at 2.56 Å and 2 Pd at 2.69 Å", "Te2": "3 Pd (1 at 2.68 and 2 at 2.69 Å)", "Te3": "1 Co at 2.56 Å and 2 Pd at 2.71 and 2.74 Å"}, "shortest_distances_of_other_pairs_Å": {"Co–Pd": 3.99, "Pd–Pd": 3.99}, "lowest_mixture_of_other_formulas": [{"formula": "CoPd2Te6", "space_group": "P-31m", "share_of_atoms": 0.75, "formation_energy_eV_per_atom": -0.3, "structure_is_by_analogy": true}, {"formula": "PdTe2", "space_group": "P-3m1", "share_of_atoms": 0.25, "formation_energy_eV_per_atom": -0.349, "structure_is_from": "the Materials Project"}], "energy_above_that_mixture_meV_per_atom": 5}, "notes_on_the_results": {"notes": ["Through its 6 Te, Co shares edges with 6 Pd. Through its 6 Te, each Pd shares edges with 2 Co and 4 Pd.", "The strongest bonds, judged by their lengths, form layers, and the shortest contact between those is Te–Te at 3.31 Å.", "The formation energy is relative to ferromagnetic fcc Co (lower in r²SCAN+rVV10 than its usual form), fcc Pd (ferromagnetic in r²SCAN+rVV10, unlike the real metal; the moments lower that metal by about 10 meV per Pd atom) and trigonal Te.", "The relaxed crystal is itself among the listed phases, one built by analogy with a form of NiPd₃Te₈.", "No lower state came from starting with parallel or opposed spins."]}, "run_times": {"relaxation_and_ground_state": ["The learned potential PET-OMat, first guess at the structure, which DFT may not use (12 atoms): 10 s on 4 vCPUs (AMD EPYC).", "r²SCAN+rVV10 single point (12 atoms, 36 k-points, spin-polarised): 48 s on 4 vCPUs (Intel Xeon).", "r²SCAN+rVV10 single point, 13 runs (light settings): from 10 s (12 atoms, 128 k-points) to 90 s (24 atoms, 60 k-points, spin-polarised) on 16 vCPUs, summing to 9.1 min.", "r²SCAN+rVV10 relaxation, 2 runs (12 atoms): 31 s (320 k-points, 4 steps) and 41 s (144 k-points, 7 steps) on 16 vCPUs (Intel Xeon).", "r²SCAN+rVV10 single point with band energies (12 atoms, 160 k-points, bands at 227 k-points): 21 s on 16 vCPUs (Intel Xeon).", "r²SCAN+rVV10 single point with density of states (12 atoms, 75 k-points, 600-point k-mesh for the density of states): 21 s on 16 vCPUs (Intel Xeon).", "r²SCAN+rVV10+SOC single point with density of states (12 atoms, 75 k-points, 600-point k-mesh for the density of states): 1.9 min on 16 vCPUs (Intel Xeon).", "Together these used 3.5 vCPU-hours."]}}